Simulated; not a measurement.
{"formula": "MnSbF2", "space_group": "R-3m", "property": "Bader charges", "method": {"name": "r²SCAN+U+rVV10 (U = 1.7 eV on Mn), with Bader's analysis of the density", "program": "our DFT code", "known_error": "In our tests on over 100 crystals, our DFT code's and VASP's mean charges of an element differed by 0.01 e in the median, and by about 0.3 e at most, in perchlorates, where our DFT code's match a calculation with all the electrons."}, "notes": ["A Bader charge is not an oxidation state: in a salt it's usually smaller, and in an alloy it also counts how the atoms share the space.", "Our own script averages the atoms' charges, and gives any maximum of the density on a bond between two like atoms of a non-metal or metalloid to those atoms.", "Electrons between the atoms, as in an electride, count as an atom's unless the density has a maximum there.", "The values leave out spin–orbit coupling.", "The remaining notes are on the crystal's structure and ground state.", "r²SCAN+U+rVV10 can choose the wrong magnetic order, or give one to a crystal that really has none."], "caution": "The crystal's structure or ground state is in some doubt; see the notes after the results.", "values": {"mean_charges_e": {"Mn": 1.63, "Sb": 0.04, "F": -0.84}, "mean_basin_volumes_Å3": {"Mn": 10.3, "Sb": 38.1, "F": 15.6}}, "structure": {"cell": {"a": 3.224, "c": 26.489}, "sites": [["Mn", "3a", 0, 0, 0], ["Sb", "3b", 0, 0, 0.5], ["F", "6c", 0, 0, 0.3709]], "relaxed_in": "r²SCAN+U+rVV10 (U = 1.7 eV on Mn)", "starting_structure": "a calculated one from the Alexandria database"}, "ground_state": {"method": "r²SCAN+U+rVV10", "program": "our DFT code", "energy_above_hull_meV_per_atom": 315, "magnetic_order": "ferromagnetic", "kind_of_order_is_decided_in_this_method": false}, "notes_on_the_results": {"notes": ["The remaining notes are on the crystal's structure and ground state.", "The magnetic order is undecided, since the lowest states are too close to rank with confidence.", "The crystal comes out as a metal with its U, which suits insulators: a U favours moments, and an order of charges or orbitals that would open a gap can be missed."]}, "run_times": {"this_property": ["Our DFT code, r²SCAN+U+rVV10 single point with Bader charges (4 atoms, 6,272 k-points, spin-polarised): 44 s on 16 vCPUs (AMD EPYC)."]}}